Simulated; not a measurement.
{"formula": "AgMnV2O7", "space_group": "C2", "property": "electric field gradients and quadrupole couplings", "method": {"name": "r²SCAN+U (U = 1.7 eV on Mn and 1 eV on V)", "program": "dft", "known_error": "In our tests on 74 crystals, none a known magnet or with a U, 83 quadrupole couplings lay typically 10% from the measured ones, but small ones can be far off, and in four salts with nearly degenerate d orbitals Fe's Mössbauer splittings were mostly 1.6 to 3 times too large."}, "notes": ["The gradients are for atoms at rest. Vzz is the tensor's principal value of largest size. A coupling is the size of eQVzz/h, for the isotope's tabulated quadrupole moment Q (Stone, IAEA, INDC(NDS)-0833, 2021). A site's number counts its element's sites in the structure's order.", "The gradients are those of the magnetic state, whose order, uneven filling of the orbitals or slight distortion can give a site a gradient or an asymmetry that the structure's symmetry forbids. Where it makes a site's atoms differ, the largest is given. An NQR line leaves out the hyperfine field of that order, which would split it.", "The remaining notes are on the crystal's structure and ground state.", "In our tests on oxides, the gap in r²SCAN with a U missed measured ones by 0.5 eV on average, and was about as often too wide as too narrow.", "r²SCAN+U can choose the wrong magnetic order, or give one to a crystal that really has none."], "caution": "Some of these results are doubtful; see the notes after them.", "values": {"sites": {"Ag": {"Vzz_1e21_V_per_m2": 10.8, "asymmetry": 0.34}, "Mn": {"Vzz_1e21_V_per_m2": -3.93, "asymmetry": 0.13, "isotope": "55Mn", "quadrupole_coupling_size_MHz": 31.4, "highest_NQR_line_MHz": 9.38}, "V": {"Vzz_1e21_V_per_m2": 4.28, "asymmetry": 0.17, "Vzz_axis": "at 86° to its shortest bond (to O)", "isotope": "51V", "quadrupole_coupling_size_MHz": 5.38, "highest_NQR_line_MHz": 1.15}, "O1": {"Vzz_1e21_V_per_m2": 4.23, "asymmetry": 0.02, "isotope": "17O", "quadrupole_coupling_size_MHz": 2.62, "highest_NQR_line_MHz": 0.786}, "O2": {"Vzz_1e21_V_per_m2": 4.2, "asymmetry": 0.95, "isotope": "17O", "quadrupole_coupling_size_MHz": 2.6, "highest_NQR_line_MHz": 0.693}, "O3": {"Vzz_1e21_V_per_m2": 5.41, "asymmetry": 0.57, "isotope": "17O", "quadrupole_coupling_size_MHz": 3.35, "highest_NQR_line_MHz": 0.951}, "O4": {"Vzz_1e21_V_per_m2": -4.31, "asymmetry": 0.42, "isotope": "17O", "quadrupole_coupling_size_MHz": 2.66, "highest_NQR_line_MHz": 0.774}}}, "structure": {"cell": {"a": 7.399, "b": 8.299, "c": 4.862, "beta": 106.3}, "sites": [["Ag", "2a", 0, 0, 0], ["Mn", "2a", 0, 0.3985, 0], ["V", "4c", 0.2032, 0.7388, 0.4173], ["O", "2b", 0, 0.8189, 0.5], ["O", "4c", 0.1216, 0.2264, 0.2638], ["O", "4c", 0.1472, 0.5561, 0.257], ["O", "4c", 0.2299, 0.3659, 0.802]], "relaxed_in": "r²SCAN+U (U = 1.7 eV on Mn and 1 eV on V)", "starting_structure": "a calculated one from the Open Quantum Materials Database"}, "ground_state": {"method": "r²SCAN+U", "program": "dft", "energy_above_hull_meV_per_atom": 10, "magnetic_order": "ferromagnetic"}, "notes_on_the_results": {"notes": ["By Löwdin's projections, V's d orbitals hold 3.23 electrons, and dxy + dx²−y² − (dxz + dyz)/2 − dz² is +0.14, with z along the axis of Vzz. These counts move charge from anions to cations, so they compare only between sites with like neighbours, and to about 0.03 electron. A positive imbalance makes Vzz more positive, but uneven p orbitals, which aren't counted, often outweigh it.", "Where the asymmetry is near 1, Vzz's sign and axis say little.", "The remaining notes are on the crystal's structure and ground state.", "The electrons with a U may settle in several states, and this is the lowest that a search found in this cell."]}, "run_times": {"this_property": ["r²SCAN+U single point with electric field gradients (11 atoms, 384 k-points, spin-polarised): 33 s on 16 vCPUs (AMD EPYC).", "r²SCAN+U single point (11 atoms, 384 k-points, spin-polarised): 39 s on 16 vCPUs (AMD EPYC).", "Together these used 19 vCPU-minutes."]}}